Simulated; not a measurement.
{"formula": "VMnCoRu", "space_group": "F-43m", "property": "orbital make-up of the electronic states", "method": {"name": "r²SCAN, with Löwdin's projections of the states", "program": "our DFT code", "known_error": "In our tests on 61 crystals, our DFT code and VASP agreed within 0.05 eV on a centre and 1 point on a share nine times in ten, but another choice of orbitals often changes a share by 10 to 60% of itself, and typically moves a centre by 0.1 eV, or by 0.3 for an early metal's d and 0.7 for a metal's p."}, "notes": ["Our DFT code projects the states on free atoms' orbitals, made orthogonal by Löwdin's method, and our own script averages over energy, so counts and shares are approximate.", "A shell's centre is the mean energy of the middle 80% of its filled states, over all its element's atoms, and its marks are the means around their 10% and 90% points. Its count includes its share of the bonds, so a formally empty shell has one too.", "Energies are from the Fermi level, and states are counted down to −12 eV, or −17 for V 3d. A shell may have gaps between its marks, so its centre is a mean and needn't be a level. Weight in a distant band can pull a mark far out, and the centre too.", "Densities of states are of both spins, and are converged to about 5%, except beside narrow peaks and in dips. Those at the Fermi level are averaged over about 0.1 eV, so beside a steep edge they take in its tail.", "The rest of the states lies in shells that aren't named, such as most elements' outer s, or in no orbital, as between the atoms. Most metals' empty p shells aren't projected on, so their neighbours' counts and shares take in part of that weight.", "The remaining notes are on the crystal's structure and ground state.", "r²SCAN puts the magnetic metals Cr, Fe and Co too low in energy beside many of their compounds, so one that has been made can seem unstable, most of all where that element is among its competing phases.", "r²SCAN can give a metal moments that are too large, or that the real one lacks, and can choose the wrong order."], "structure": {"cell": {"a": 5.888}, "sites": [["V", "4a", 0, 0, 0], ["Mn", "4b", 0.5, 0.5, 0.5], ["Co", "4c", 0.25, 0.25, 0.25], ["Ru", "4d", 0.75, 0.75, 0.75]], "relaxed_in": "r²SCAN", "starting_structure": "a calculated one from the Alexandria database"}, "values": {"filled_shells": {"V 3d": {"electrons_per_atom": 3.8, "centre_eV": -2.44, "lower_mark_eV": -4.6, "upper_mark_eV": -0.7}, "Mn 3d": {"electrons_per_atom": 5.6, "centre_eV": -2.69, "lower_mark_eV": -4.6, "upper_mark_eV": -0.8}, "Co 3d": {"electrons_per_atom": 7.8, "centre_eV": -2.37, "lower_mark_eV": -4.2, "upper_mark_eV": -1.0}, "Ru 4d": {"electrons_per_atom": 7.4, "centre_eV": -3.04, "lower_mark_eV": -4.8, "upper_mark_eV": -0.9}}, "states_at_the_fermi_level_per_eV_per_atom": 0.24, "mean_states_per_eV_per_atom_in_ranges_from_the_fermi_level": {"−1.5 to 0 eV": 1.06, "−0.3 to 0 eV": 0.23, "0 to 0.3 eV": 0.5, "0 to 1.5 eV": 1.15}, "shares_at_the_fermi_level_percent": {"V 3d": 39, "Co 3d": 13, "Mn 3d": 13, "Ru 4d": 11, "the rest": 24}, "states_at_the_fermi_level_per_eV_per_atom_of_its_element": {"V 3d": 0.38, "Mn 3d": 0.13, "Co 3d": 0.13, "Ru 4d": 0.11}}, "ground_state": {"method": "r²SCAN", "program": "our DFT code", "energy_above_hull_meV_per_atom": 52, "magnetic_order": "ferromagnetic"}, "notes_on_the_results": {"notes": ["Within 1.5 eV of the Fermi level the density of states, per eV and atom and averaged over about 0.1 eV, is highest (2.65) at +1.35 eV. Within 1.5 eV of the Fermi level it is lowest (0.18) at −0.10 eV."]}, "run_times": {"this_property": ["Our DFT code, r²SCAN single point with density of states (4 atoms, 11×11×11 k-mesh, 19×19×19 k-mesh for the density of states, spin-polarised): 56 s on 4 vCPUs (AMD EPYC)."]}}